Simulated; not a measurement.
{"formula": "CuGaS2", "space_group": "I-42d", "property": "the optical frequencies, with the atoms that move in each", "method": {"name": "lattice dynamics at Γ, starting from the crystal as relaxed in BEEF-vdW", "program": "VASP 6.6.1", "run_in": "BEEF-vdW", "as_run": ["VASP calculated the vibrations at Γ from displacements in BEEF-vdW, for the relaxed crystal."], "in_general": "The harmonic frequencies at the zone centre of the primitive cell are calculated in the ground state's own method and magnetic order, for a metal or an insulator. They leave out the longitudinal shift, anharmonicity and the rest of the zone, so they can't show that a crystal is stable. Against 15 or more crystals' measurements, r²SCAN's and HSE06's highest frequency was typically 2 or 3% off, more if soft. Our DFT code gives the force constants, or VASP the forces on displaced atoms, from which our own scripts take them. The scripts impose the crystal's symmetry and the acoustic sum rule, and find the modes."}, "notes": ["VASP calculated the vibrations at Γ from displacements in BEEF-vdW, for the relaxed crystal."], "structure": {"cell": {"a": 5.417, "c": 10.685}, "sites": [["Cu", "4a", 0, 0, 0], ["Ga", "4b", 0, 0, 0.5], ["S", "8d", 0.2514, 0.25, 0.125]], "relaxed_in": "BEEF-vdW", "starting_structure": "a measured one from the Crystallography Open Database"}, "values": {"lowest_optical_vibration_at_Γ_in_cm⁻¹": 74, "highest_vibration_at_Γ_without_the_longitudinal_shift_in_cm⁻¹": 333}, "notes_on_the_results": {"notes": ["Optical vibrations at Γ in cm⁻¹, each with the element that has the largest share of its kinetic energy: 74 (×2, 79% Cu), 89 (54% Cu), 95 (81% Cu), 111 (×2, 51% Ga), 154 (×2, 48% Ga), 188 (68% Ga), 228 (74% S), 241 (×2, 81% S), 271 (100% S), 282 (100% S), 302 (×2, 65% S), 320 (100% S), 325 (×2, 83% S), 326 (81% S), 333 (84% S). In a polar crystal these are the transverse frequencies.", "Each element's frequency in cm⁻¹, if one of its atoms moved in every primitive cell, all in step, with the other atoms held, as a root mean square over sites and directions: Cu 114, Ga 189 and S 270. The root mean square of all the frequencies at Γ, with the three acoustic ones as zero, is 221 cm⁻¹."]}, "run_times": {"this_calculation": ["VASP, BEEF-vdW forces in one displaced cell for Γ phonons, 7 runs (8 atoms, 245 k-points): 3.1 to 4.8 min each on 16 vCPUs, summing to 29 min."]}}